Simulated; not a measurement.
{"defect": "interstitial N", "place": "1.6 Å from the electrode's outer plane at interface 1", "stack": "amorphous HfO₂ between TaN(001) electrodes with 4.8 more O per nm²", "series": ["Interstitial N, in a stack of amorphous HfO₂ between TaN(001) electrodes with 4.8 more O per nm², by its depth", "Interstitials at interface 1, in a stack of amorphous HfO₂ between TaN(001) electrodes with 4.8 more O per nm², by the element", "Interstitial N at the interface, for amorphous HfO₂ between electrodes, by the electrode"], "model": "The clean cell has 313 atoms and an area of 126 Å², with sides of 11.2 and 11.2 Å. It repeats the electrode and the oxide with no vacuum, so it's a shorted capacitor with two interfaces, whose outer planes of metal are 19.8 Å apart. The electrode is 5 atomic planes of stoichiometric rock-salt TaN(001). It has r²SCAN's lattice. The oxide has 6 O atoms beyond its formula for each interface. So thin a glass lies partly in layers along the electrodes. The learned potential PET-MAD melted the oxide and cooled it over 19 ps to its bulk's density, with springs that kept the electrode whole and the layers from mixing. r²SCAN took the lowest of 3 such stacks, tried 14 local disturbances on it (none of the last round lowered it by over 0.06 eV), and relaxed its atoms and period. It is one model, and a real interface has many structures. A barrier comes from a straight line through the oxide's inner potentials, extended towards the metal, though in a glass they can bend. ", "method": "Plane-wave PAW DFT, with waves that fade out about a cutoff of 510 eV and end at 561, a shifted 2×2×1 k-mesh and 0.2 eV of Gaussian smearing, extrapolated to none. The meta-GGA r²SCAN relaxed all the atoms. The screened hybrid HSE06, the meta-GGA LAK and the GGA PBEsol are single points on its structures. Each functional's last run had a search for lower electronic states, and a free spin unless a note says otherwise. A hybrid gives the oxide the widest gap of these, and is the least suited to the metal. The learned potential PET-MAD tried it in 14 voids of this region, and relaxed 29 more starts around the best. r²SCAN relaxed 5 of the resulting forms. Before r²SCAN's lowest form was chosen, another learned potential relaxed 64 distortions of the best so far, and r²SCAN relaxed 1 of the new forms that it gave. The lattice is the clean stack's. Every formation energy includes r²SCAN's step to a 4×4×1 mesh, which is −0.00 eV. The oxide's band edges are its bulk's in the same functional, lined up by the potential at its inner atoms. A glass's lie in the tails of its bands. The cell is neutral, so any charge on the defect comes from the electrodes, whose Fermi level sets it. Every value is for this cell's 8.0 × 10¹³ defects per cm², with no correction to a lone defect. Inside the oxide that density favours smaller charges, lowers a positive defect's levels and raises a negative one's. No value has vibrations or temperature.", "known_errors": "Against 10 measured barriers for electrons, in stacks with stoichiometric interfaces, HSE06 was 1.34 eV off on average (42% of their size), mostly too low. That failed our check, as it did no better between like cases than predicting no change. Against 8 measured barriers for electrons, in stacks with oxidised interfaces, HSE06 was 0.80 eV off on average (25% of their size), mostly too low. That failed our check, as it did no better between like cases than predicting no change. A defect's shift of the barrier had the measured sign in 9 of 9 cases in HSE06, as a median over sites, though 7 of those medians were under 0.1 eV. No formation energy or size of a shift was checked. Where this model's barriers differ from a real gate's, a defect inside the oxide can take another charge there, and its energy differs by about its charge times that. In r²SCAN, doubling the cell's area (at one k-point) lowered the formation energies of charged defects inside the oxide by 0.07 to 0.21 eV in HfO₂ (four cases, averaging 3.5% of their mean size) and by 0.4 to 0.5 eV in SiO₂ (three, 23%). It moved two in amorphous Al₂O₃ by −0.1 and +0.7 eV, the second of which had rebuilt the small cell's glass, and two at an interface by up to 0.06 eV. A harder search, from other random starts, agreed within 0.02 eV in 22 of 23 sampled cases, and lowered one O vacancy in a glass by 1.4 eV (23%). Both used only PET-MAD. Further starts from another learned potential lowered 5 of 50 cases by over 0.1 eV, by a median of 0.4 eV (19%) and up to 4.8, and the method says whether this case had those. No search annealed, so a lower form can still be missed, above all in a glass.", "notes": ["The barrier's shift is this form's, and not the defect's in general. In r²SCAN another form is 0.06 eV higher, and at this cell's density shifts it by +0.21 eV instead of +0.07."], "conventions": "A formation energy exchanges atoms with N₂ molecules. Edges and peaks count from the Fermi level, and the near atoms' places from the defect, with z rising through the oxide from interface 1 to 2. The barrier runs from the Fermi level to the oxide's conduction edge. The bands' shift fades towards a far electrode because the two are shorted. The barrier's shift follows that of the bands back to the nearer interface, and a positive one raises the electrode's effective work function. A peak is one in the density of Kohn–Sham states on the oxide's atoms near the defect, between −5 and +2.8 eV, and isn't a charge transition level. An orbital of both spins that lay wholly on those atoms would count as two states.", "formation_energy_eV": {"HSE06": 0.55, "LAK": 0.09, "r²SCAN": 0.14, "PBEsol": 0.45}, "electron_barrier_of_the_clean_interface_eV": {"HSE06": 1.71, "LAK": 1.32, "r²SCAN": 1.32, "PBEsol": 1.1}, "shift_of_that_barrier_eV": {"HSE06": 0.07, "LAK": 0.07, "r²SCAN": 0.07, "PBEsol": 0.08}, "agreement_of_the_functionals": {"formation_energy": "the same sign in all, with a spread of 0.46 eV, or 150% of its mean size", "shift_of_the_barrier": "the same sign in all, with a spread of 0.01 eV, or 14% of its mean size"}, "relaxed_structure": {"r²SCAN": {"bonds_angstrom": {"N314": {"Ta123": 1.87, "Ta116": 2.0, "Hf223": 2.13}}, "new_bonds_between_host_atoms_angstrom": {"N82–Ta123": 2.76, "Hf292–O307": 2.5}, "broken_bonds_angstrom": {"Ta64–N82": 2.99, "N105–Ta123": 3.06, "N111–Ta116": 3.05, "N112–Ta116": 3.18}, "largest_move_of_a_host_atom_angstrom": {"within 5 Å": 0.8, "beyond": 0.29}, "near_atoms_angstrom": {"N314": [0.0, 0.0, 0.0], "Ta123": [-0.7, -1.11, -1.33], "Ta116": [1.11, 1.32, -1.03], "Hf223": [-0.31, -0.94, 1.88], "O254": [-1.11, -2.14, 0.2], "O302": [2.46, 0.24, 0.16], "O243": [0.94, 2.25, 0.7], "N112": [-1.82, 0.46, -1.94], "N111": [1.23, -1.62, -1.85], "O198": [-1.22, 0.81, 2.43], "O217": [-1.89, 2.29, 0.29], "N82": [0.57, 0.74, -2.95], "O276": [2.08, -2.66, 0.23], "Hf173": [-0.48, 2.74, 2.0], "O145": [1.44, -1.59, 2.73], "Ta129": [3.22, -1.28, -0.98], "N106": [0.28, 3.2, -1.68]}}}, "other_minima_without_the_electronic_search": {"r²SCAN": [{"eV_higher": 0.06, "bonded_to": "two Hf and one Ta"}, {"eV_higher": 0.6, "bonded_to": "two Ta, one Hf and one N"}, {"eV_higher": 0.84, "bonded_to": "three Ta and one N"}, {"eV_higher": 1.57, "bonded_to": "two Ta, one Hf and one N"}]}, "electrons": {"HSE06": {"oxide_edges_nearest_the_defect_in_the_clean_stack_eV": {"valence": -3.84, "conduction": 1.71}, "those_edges_as_the_layer_of_defects_shifts_them_eV": {"valence": -3.78, "conduction": 1.78}, "peaks_that_it_adds_in_that_gap": [{"eV": -3.42, "state": "filled", "states_on_the_near_atoms": 0.7, "mostly_on": ["N314", "O254"]}, {"eV": -2.85, "state": "filled", "states_on_the_near_atoms": 0.9, "mostly_on": ["N314", "O302"]}], "bader_electrons_gained_by_the_electrode": -1.42, "bader_charges": {"N314": -1.5, "Ta123": 2.63, "Ta116": 2.67, "Hf223": 2.7}, "their_changes_from_the_clean_stack": {"Ta123": 0.35, "Ta116": 0.16, "Hf223": -0.03}, "spin_on_the_near_atoms_muB": 0.0, "shift_of_the_oxide's_bands_eV_by_distance_from_that_interface": {"5 Å": 0.08, "7 Å": 0.03, "10 Å": 0.05, "13 Å": 0.02, "16 Å": 0.02}}, "LAK": {"oxide_edges_nearest_the_defect_in_the_clean_stack_eV": {"valence": -3.26, "conduction": 1.32}, "those_edges_as_the_layer_of_defects_shifts_them_eV": {"valence": -3.2, "conduction": 1.38}, "peaks_that_it_adds_in_that_gap": [{"eV": -2.96, "state": "filled", "states_on_the_near_atoms": 0.7, "mostly_on": ["N314", "O254", "O243"]}, {"eV": -2.47, "state": "filled", "states_on_the_near_atoms": 1.0, "mostly_on": ["N314", "O302"]}], "bader_electrons_gained_by_the_electrode": -1.45, "bader_charges": {"N314": -1.52, "Ta123": 2.66, "Ta116": 2.71, "Hf223": 2.7}, "their_changes_from_the_clean_stack": {"Ta123": 0.31, "Ta116": 0.15, "Hf223": -0.02}, "spin_on_the_near_atoms_muB": 0.0, "shift_of_the_oxide's_bands_eV_by_distance_from_that_interface": {"5 Å": 0.07, "7 Å": 0.04, "10 Å": 0.05, "13 Å": 0.02, "16 Å": 0.02}}, "r²SCAN": {"oxide_edges_nearest_the_defect_in_the_clean_stack_eV": {"valence": -3.12, "conduction": 1.32}, "those_edges_as_the_layer_of_defects_shifts_them_eV": {"valence": -3.05, "conduction": 1.39}, "peaks_that_it_adds_in_that_gap": [{"eV": -2.79, "state": "filled", "states_on_the_near_atoms": 0.8, "mostly_on": ["N314", "O243", "O254"]}, {"eV": -2.31, "state": "filled", "states_on_the_near_atoms": 0.9, "mostly_on": ["N314", "O302"]}], "bader_electrons_gained_by_the_electrode": -1.4, "bader_charges": {"N314": -1.47, "Ta123": 2.58, "Ta116": 2.61, "Hf223": 2.65}, "their_changes_from_the_clean_stack": {"Ta123": 0.33, "Ta116": 0.13, "Hf223": -0.03}, "spin_on_the_near_atoms_muB": 0.0, "shift_of_the_oxide's_bands_eV_by_distance_from_that_interface": {"5 Å": 0.08, "7 Å": 0.04, "10 Å": 0.05, "13 Å": 0.03, "16 Å": 0.02}}, "PBEsol": {"oxide_edges_nearest_the_defect_in_the_clean_stack_eV": {"valence": -2.79, "conduction": 1.1}, "those_edges_as_the_layer_of_defects_shifts_them_eV": {"valence": -2.71, "conduction": 1.18}, "peaks_that_it_adds_in_that_gap": [{"eV": -2.14, "state": "filled", "states_on_the_near_atoms": 1.1, "mostly_on": ["N314", "O302"]}], "bader_electrons_gained_by_the_electrode": -1.33, "bader_charges": {"N314": -1.39, "Ta123": 2.44, "Ta116": 2.46, "Hf223": 2.54}, "their_changes_from_the_clean_stack": {"Ta123": 0.32, "Ta116": 0.1, "Hf223": -0.03}, "spin_on_the_near_atoms_muB": 0.0, "shift_of_the_oxide's_bands_eV_by_distance_from_that_interface": {"5 Å": 0.08, "7 Å": 0.04, "10 Å": 0.06, "13 Å": 0.03, "16 Å": 0.02}}}, "run_times": ["survey of an interstitial's places with the learned potential PET-MAD (314 atoms): 213 s on 16 vCPUs (Intel Xeon).", "search of the defect's forms with the learned potential PET-MAD (314 atoms): 520 s on 16 vCPUs (Intel Xeon).", "relaxation with r²SCAN, 7 runs (313 to 314 atoms): 172 to 738 s each on 32 vCPUs (AMD EPYC).", "single point with r²SCAN, 4 runs (313 to 314 atoms): 462 to 3,203 s each on 32 vCPUs (AMD EPYC, AMD EPYC 9755, Intel Xeon).", "relaxations with a learned potential, and not DFT (314 atoms): 15 s on one shared H100.", "relaxation with r²SCAN (313 atoms): 39 s on one H100.", "single point with HSE06 (313 atoms): 318 s on one H200.", "single point with HSE06 (314 atoms): 446 s on one H100.", "single point with LAK, 2 runs (313 to 314 atoms): 1,444 to 2,718 s each on 32 vCPUs (AMD EPYC, Intel Xeon).", "single point with PBEsol, 2 runs (313 to 314 atoms): 758 to 3,216 s each on 32 vCPUs (AMD EPYC, AMD EPYC 9755)."]}